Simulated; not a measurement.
{"formula": "CaAsS3", "space_group": "P2_1/c", "property": "dielectric response", "method": {"name": "r²SCAN perturbation theory, at 0 K", "program": "dft", "known_error": "In our tests against measurements, in r²SCAN, electronic permittivities of main-group and closed-shell compounds were typically 4% too high (65 crystals), and static ones under 20 were 4% off (85, mostly measured at room temperature)."}, "notes": ["The indices and the reflectance, at normal incidence, hold well below the gap and above the vibrations, and the polarisability is by Clausius and Mossotti's relation. A single permittivity is a mean over directions, and the single index and the reflectance follow from the mean electronic permittivity. The principal indices are listed lowest first, and the birefringence is their spread.", "Tensors have x along a and y in the plane of a and b, and a Born tensor is that of the atom at its site's listed position, with a row for each direction of the field. An element's sites are numbered in the structure's order.", "The listed frequencies are harmonic, at Γ and transverse, with each degenerate set given once. Stability away from Γ wasn't calculated.", "The remaining notes are on the crystal's structure and ground state.", "The gap in r²SCAN is typically 20 to 30% too narrow, by our tests."], "caution": "Some of these results are doubtful; see the notes after them.", "structure": {"cell": {"a": 6.731, "b": 7.373, "c": 11.407, "beta": 123.82}, "sites": [["Ca", "4e", 0.2137, 0.1201, 0.2565], ["As", "4e", 0.1474, 0.6151, 0.0712], ["S", "4e", 0.0791, 0.1813, 0.9255], ["S", "4e", 0.2822, 0.7032, 0.9485], ["S", "4e", 0.406, 0.0152, 0.767]], "relaxed_in": "r²SCAN", "starting_structure": "a calculated one from the Alexandria database"}, "values": {"static_permittivity": 12.2, "electronic_permittivity": 5.46, "ionic_permittivity": 6.74, "refractive_index": 2.34, "principal_refractive_indices": [2.305, 2.334, 2.371], "birefringence": 0.066, "reflectance_below_the_gap": 0.161, "electronic_polarisability_Å3_per_formula_unit": 16.8, "static_permittivity_tensor": [[11.0, 0, 0.7], [0, 10.1, 0], [0.7, 0, 15.5]], "electronic_permittivity_tensor": [[5.34, 0, 0.08], [0, 5.45, 0], [0.08, 0, 5.6]], "born_charges_e": [{"site": "Ca", "mean": 2.56, "tensor": [[2.59, -0.08, -0.15], [0.24, 2.55, -0.11], [0.14, -0.52, 2.53]]}, {"site": "As", "mean": 2.23, "tensor": [[2.39, -0.19, -0.09], [-0.17, 2.19, -0.31], [-0.03, 0.03, 2.1]]}, {"site": "S1", "mean": -1.62, "tensor": [[-1.51, 0.27, 0.29], [0.34, -1.96, -0.32], [0.23, -0.34, -1.4]]}, {"site": "S2", "mean": -1.58, "tensor": [[-1.81, 0.06, 0.2], [-0.17, -1.32, 0.08], [0.01, -0.35, -1.62]]}, {"site": "S3", "mean": -1.58, "tensor": [[-1.66, 0.07, -0.24], [0.24, -1.46, -0.12], [-0.34, -0.36, -1.61]]}], "infrared_active_frequencies_cm-1": [36, 68, 80, 98, 99, 119, 121, 128, 131, 145, 148, 155, 158, 171, 177, 196, 197, 211, 217, 229, 237, 380, 384, 432, 441, 448, 451], "permittivity_that_each_adds": [0.05, 0.44, 0.05, 0.0, 2.25, 0.01, 0.3, 0.55, 0.43, 0.19, 0.01, 0.49, 0.06, 0.06, 0.14, 0.04, 0.17, 0.01, 0.23, 0.31, 0.57, 0.04, 0.04, 0.14, 0.06, 0.07, 0.02], "other_optical_frequencies_cm-1": [63, 84, 91, 95, 98, 109, 115, 135, 137, 143, 147, 159, 159, 162, 175, 192, 206, 214, 214, 220, 230, 239, 291, 292, 407, 408, 425, 437, 439, 444], "highest_polar_longitudinal_frequency_cm-1": 461}, "ground_state": {"method": "r²SCAN", "program": "dft", "energy_above_hull_meV_per_atom": 53, "magnetic_order": "none"}, "notes_on_the_results": {"notes": ["The k-mesh may be coarse for the vibrations. It wasn't refined further, since a small error in their forces would change the static permittivity by under 4%.", "Of the 6.74 that the ions add to the mean permittivity, 2.25 comes from the vibration at 99 cm⁻¹ (kinetic energy 68% Ca and 23% S), 0.57 from that at 237 cm⁻¹ (64% S, 24% Ca and 13% As) and 0.55 from that at 128 cm⁻¹ (64% Ca, 24% S and 13% As). The lowest vibration that adds 0.1 or more is at 68 cm⁻¹ (54% As and 39% S), and adds 0.44. The polar vibrations' mean frequency, weighted by what each adds and taken over inverse squares, is 118 cm⁻¹. That leaves out those under 68 cm⁻¹, which together add only 0.05.", "The lowest optical vibration's kinetic energy is 52% S, 30% Ca and 17% As, and the highest one's 63% S and 37% As.", "The structure's symmetry forbids piezoelectricity."]}, "run_times": {"this_property": ["r²SCAN DFPT Γ-point phonons, permittivity and Born charges with their ground state (20 atoms, 36 k-points, further k-points of its own for the field's response): 34 s on 16 vCPUs (AMD EPYC)."]}}